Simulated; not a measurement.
{"fragment": "Ni(tmeda)Cl", "formula": "NiC6H16N2Cl", "abbreviations": {"tmeda": "tetramethylethylenediamine, C6H16N2"}, "face": "δ-Ni₂Si(100)", "about": "Part of a network of reactions for the thermal atomic layer deposition of Ni2Si on itself. The slab was cut from the crystal at rev-vdW-DF2's lattice (a = 5.016, b = 3.715, c = 7.040 Å), and is 6.9 Å thick, with its lowest 44% of atoms held and Ni outermost. In rev-vdW-DF2 it had the lowest surface energy, by only 1 to 3%, of 57 endings of 9 low-index faces that aren't polar, each in its smallest cell, at chemical potentials midway between those of the film's equilibria with its two neighbouring solids. In rev-vdW-DF2's tests of this slab with Cl, CO and an adatom, a finer k-mesh than the energies' moved an energy of adsorption by up to 0.007 eV (0.5%), a wider cell (where the site was the same) by 0.009 eV (0.7%), and more held layers by 0.07 eV (5.0%), where the percentages are of those energies' mean size. The film is taken to be this form of the crystal, though it may grow in another, or be amorphous.", "method": "Plane-wave PAW DFT. rev-vdW-DF2 made the structures and vibrations, from starts that learned potentials proposed, and r²SCAN+rVV10, optB88-vdW and RPBE are single points on those structures. optB88-vdW is close kin to rev-vdW-DF2, so their agreement shows little, and RPBE has no dispersion, so it binds large fragments too weakly. A star marks what is adsorbed. Each fragment is alone in its cell on a clean face, where a film that grows is crowded and rough. Energies are electronic, with no zero-point energy unless they say so. The slab is Ni72Si36, with its lowest 48 atoms held, in a cell of 1.57 nm² by 25 Å, with a dipole correction. Its k-mesh is 2×2 shifted for structures and 2×2 shifted for energies, which are extrapolated from a Gaussian smearing of 0.2 eV. Each energy had a search for lower electronic states. rev-vdW-DF2's also tested for a magnet, and the other methods have spin only where it found one. Free molecules and solids were relaxed in rev-vdW-DF2 too, in cells and meshes of their own, and each method has one cutoff for them and the slab. Atoms count as bonded within 1.22 times the sum of their covalent radii plus 0.1 Å, and hollows of different stacking aren't told apart. Wavenumbers are with the slab held still, so by the reduced mass the stretch of a bond to one of its atoms is too low, by up to about half where that atom is much the lighter.", "search": "The learned potential PET-MAD relaxed 112 starts, which were made by docking it at random sites. It then tried 96 changes to the lowest. Another learned potential relaxed 144 more starts. DFT relaxed 4 of the proposed structures.", "known_errors": ["Against 9 binding energies of H, O and small molecules on Ru, Rh and Ir, derived from measurements, the mean absolute error was 0.33 eV (29% of the mean size) in rev-vdW-DF2, 0.49 (43%) in r²SCAN+rVV10, 0.33 (29%) in optB88-vdW and 0.29 (25%) in RPBE. In rev-vdW-DF2, all of them were too strong. RPBE's error is mostly that of NH₃ and two alkanes, which it binds too weakly or not at all. In rev-vdW-DF2, 7 differences between them of over 0.2 eV (0.61 on average) were 25% off, and 100% had the right sign. So rev-vdW-DF2 missed our pass mark (0.2 eV and 25%, with differences under 50% off and 85% right in sign). Trends between faces are barely tested. No measured case had a halogen, a precursor or a large ligand, or was on Mo or a compound.", "In all 26 whole reactions that were checked against tabulated enthalpies (of metal halides, carbonyls and RuO₄), all four methods put the way from the gaseous precursor to the film too far uphill, by a mean 1.6 to 1.9 eV a molecule (47% to 57% of the mean size). Their spread doesn't show this error, and how it's shared among the steps is unknown.", "A random 75 early fragments were searched again, about three times as hard and from another seed. In rev-vdW-DF2 that found a state over 0.1 eV lower (3% of a mean formation energy) in 6 of them, by at most 0.8 eV. The larger ones among them had had about 50 to 65 starts on PET-MAD, where later ones have 112."], "first_starts_that_became_something_else_on_PET-MAD": {"Ni(tmeda)* + Cl*": 55}, "formation_energy_eV": {"reaction": "Ni(solid) + 6 CH4(g) + 2 NH3(g) + HCl(g) → Ni(tmeda)Cl* + 7.5 H2(g)", "rev-vdW-DF2": 2.42, "r²SCAN+rVV10": 2.73, "optB88-vdW": 2.31, "RPBE": 5.9, "range": "3.59 eV, 107% of their mean size (0.42 eV without RPBE)", "signs": "agree"}, "in_rev-vdW-DF2": {"bonded": "Ni to 2 Ni and 2 Si; N to 1 Ni; Cl to 2 Ni", "bonds_to_the_slab_Å": {"Ni1–Si(s)": [2.29, 2.31], "Ni1–Ni(s)": [2.5, 2.78], "N17–Ni(s)": [2.08], "Cl26–Ni(s)": [2.35, 2.38]}, "own_bonds_Å": {"Ni1–N6": 2.2, "C2–N6": 1.48, "N6–C7": 1.48, "N6–C11": 1.5, "C11–C14": 1.52, "C14–N17": 1.5, "N17–C18": 1.48, "N17–C22": 1.49, "Ni1–Cl26": 2.33}, "bader_charge_e": -0.21, "bader_charges_e": {"Ni1": 0.17, "C2": 0.31, "N6": -0.92, "C7": 0.28, "C11": 0.27, "C14": 0.29, "N17": -0.91, "C18": 0.29, "C22": 0.29, "Cl26": -0.53}, "work_function_eV": {"clean": 4.96, "with_it": 3.78}, "d_band_centre_of_the_bonded_atoms_when_clean_eV": -1.52, "largest_move_of_a_slab_atom_Å": 0.43, "wavenumbers_cm-1": "47 51 66 103 122 130 136 144 150 166 182 202 212 218 223 226 290 305 324 331 357 377 420 450 458 495 531 741 799 840 955 966 994 1005 1030 1049 1080 1084 1114 1147 1162 1178 1209 1213 1241 1290 1316 1366 1385 1387 1397 1410 1419 1424 1427 1431 1433 1439 1443 1451 1451 1454 2773 2871 2881 2884 2890 2898 2953 2963 2990 2995 3003 3008 3016 3038 3044 3054", "poses_and_their_eV_above_it_on_the_structures_mesh": [["Ni to 2 Ni and 2 Si; N to 1 Ni; Cl to 2 Ni", 0.0], ["Ni to 2 Ni and 2 Si; N to 1 Ni; Cl to 1 Ni", 0.38], ["Ni to 3 Ni and 1 Si; H to 1 Ni; N to 1 Ni; Cl to 1 Ni", 0.51]], "structure_Å": "Ni1 0.00 0.00 0.67; C2 -0.61 -0.12 3.67; H3 -1.18 0.81 3.52; H4 -0.98 -0.64 4.58; H5 0.45 0.15 3.83; N6 -0.73 -0.99 2.48; C7 0.18 -2.15 2.68; H8 0.11 -2.84 1.84; H9 1.21 -1.77 2.72; H10 -0.03 -2.68 3.63; C11 -2.18 -1.36 2.33; H12 -2.77 -0.63 2.90; H13 -2.46 -1.21 1.26; C14 -2.58 -2.79 2.69; H15 -2.56 -2.95 3.79; H16 -1.89 -3.51 2.22; N17 -3.94 -3.16 2.19; C18 -4.97 -2.29 2.80; H19 -4.91 -2.33 3.91; H20 -4.85 -1.26 2.46; H21 -5.96 -2.64 2.48; C22 -4.19 -4.56 2.63; H23 -3.45 -5.23 2.16; H24 -5.19 -4.86 2.32; H25 -4.10 -4.63 3.73; Cl26 1.14 1.73 1.74; Ni(s) -0.62 -1.02 -1.84; Ni(s) 0.68 1.05 -1.50; Si(s) 1.57 -1.02 -0.68; Si(s) -1.57 0.98 -0.68; Ni(s) -4.11 -3.10 0.11; Ni(s) 2.61 0.95 0.08; Ni(s) -0.22 2.75 0.09"}, "doubts": ["Some of these results are doubtful; see the notes after them."], "notes_on_the_results": {"doubts": ["In DFT 1 of its 4 starts didn't stay whole, and the lowest of those became Ni(tmeda)* + Cl*, so this minimum may be a high and short-lived one, whose energy is no guide to how strongly the face binds it."]}, "run_times": ["a search for a fragment's poses with the learned potential PET-MAD (134 atoms): 1,389 s on 16 vCPUs (AMD EPYC).", "relaxations with a learned potential, and not DFT (134 atoms): 24 s on one shared H100.", "rev-vdW-DF2 relaxation of a slab, 5 runs (108 to 134 atoms): 70 to 576 s each on 16 vCPUs (AMD EPYC).", "rev-vdW-DF2 single point on a slab, with a search for lower electronic states, 3 runs (108 to 134 atoms): 65 to 739 s each on 16 vCPUs (AMD EPYC).", "r²SCAN+rVV10 single point on a slab, with a search for lower electronic states, 2 runs (108 to 134 atoms): 272 to 304 s each on 16 vCPUs (AMD EPYC, Intel Xeon).", "optB88-vdW single point on a slab, with a search for lower electronic states, 2 runs (108 to 134 atoms): 76 to 115 s each on 16 vCPUs (AMD EPYC, Intel Xeon).", "RPBE single point on a slab, with a search for lower electronic states, 2 runs (108 to 134 atoms): 48 to 70 s each on 16 vCPUs (AMD EPYC).", "rev-vdW-DF2 force constants of an adsorbate by finite differences in the DFT code, 5 runs (134 atoms): 880 to 2,910 s each on 16 vCPUs (AMD EPYC, Intel Xeon)."]}